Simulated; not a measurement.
{"formula": "Ti4AgZn5", "space_group": "P4/mmm", "property": "relaxed structure and formation energy", "method": {"name": "r²SCAN", "program": "dft", "known_error": "On alloys and other crystals with few anions or none in our tests, it missed measured formation enthalpies by 0.05 eV per atom and volumes by 1.5% on average. Its competing phases and elements may have used any of our builds. Put on one zero, their energies agreed within 0.13 meV per atom in nine of ten, but about one magnetic run in fifty ended in another state."}, "notes": ["The hull is built from a list of measured and predicted phases of these elements, in the same method. Most of those were relaxed by a learned potential and then loosely by DFT, which in a few left the potential's cell as it was.", "In our tests the cohesive energies of 22 transition metals missed by 0.4 eV per atom on average, and a compound carries its elements' errors in proportion.", "The states at the Fermi level are averaged over about 0.1 eV.", "A label such as Ti1 counts that element's sites, in the structure's order.", "The formation energy is relative to ω-Ti (lower in r²SCAN than its usual form), fcc Ag and hcp Zn.", "Our list of phases has no other structure of this formula, so none was compared.", "r²SCAN can give a metal moments that are too large, or that the real one lacks, and can choose the wrong order."], "caution": "Some of these results are doubtful; see the notes after them.", "values": {"formation_energy_eV_per_atom": -0.22, "energy_above_hull_meV_per_atom": 25, "cohesive_energy_eV_per_atom": 3.12, "band_gap_eV": 0.0, "states_at_fermi_level_per_eV_per_atom": 0.43, "unenhanced_sommerfeld_coefficient_mJ_per_K2_per_mol_of_atoms": 1.0, "density_g_per_cm3": 6.75, "volume_Å3_per_atom": 15.41, "magnetic_order": "antiferromagnetic", "kind_of_order_is_decided_in_this_method": true, "net_moment_μB_per_formula_unit": 0.0, "dimensions_of_bonding": 3, "is_polar": false, "nearest_neighbours_Å": {"Ti–Zn": 2.77, "Ag–Zn": 2.78}, "neighbours": {"Ti1": "8 Zn (4 at 2.78 and 4 at 2.79 Å) and 4 Ti at 2.82 Å [cuboctahedron]", "Ti2": "8 Zn (4 at 2.77 and 4 at 2.78 Å) and 4 Ti at 2.82 Å [cuboctahedron]", "Ag": "8 Zn at 2.78 Å and 4 Ag at 2.82 Å [cuboctahedron]", "Zn1": "8 Ti at 2.77 Å and 4 Zn at 2.82 Å [cuboctahedron]", "Zn2": "4 Ag at 2.78 Å, 4 Ti at 2.79 Å and 4 Zn at 2.82 Å [cuboctahedron]", "Zn3": "8 Ti at 2.78 Å and 4 Zn at 2.82 Å [cuboctahedron]"}, "shortest_distances_of_other_pairs_Å": {"Ti–Ag": 3.88}, "lowest_mixture_of_other_formulas": [{"formula": "TiZn", "space_group": "P4/mmm", "share_of_atoms": 0.6, "formation_energy_eV_per_atom": -0.263, "structure_is_by_analogy": true}, {"formula": "TiZn2", "space_group": "P6_3/mmc", "share_of_atoms": 0.3, "formation_energy_eV_per_atom": -0.29, "structure_is_from": "the Materials Project"}, {"formula": "Ag", "share_of_atoms": 0.1}], "energy_above_that_mixture_meV_per_atom": 25}, "structure": {"cell": {"a": 2.822, "c": 19.361}, "sites": [["Ti", "2g", 0, 0, 0.2003], ["Ti", "2g", 0, 0, 0.4004], ["Ag", "1a", 0, 0, 0], ["Zn", "1d", 0.5, 0.5, 0.5], ["Zn", "2h", 0.5, 0.5, 0.0997], ["Zn", "2h", 0.5, 0.5, 0.3001]], "relaxed_in": "r²SCAN", "before_relaxation": {"source": "a calculated one from the Alexandria database", "space_group": "P4/mmm", "cell": {"a": 3.121, "c": 16.074}, "sites": [["Ti", "2g", 0, 0, 0.2013], ["Ti", "2g", 0, 0, 0.4015], ["Ag", "1a", 0, 0, 0], ["Zn", "1d", 0.5, 0.5, 0.5], ["Zn", "2h", 0.5, 0.5, 0.1015], ["Zn", "2h", 0.5, 0.5, 0.3031]]}}, "notes_on_the_results": {"notes": ["DFT reaches this structure both by itself and after a learned potential has taken the relaxation's first steps. No distortion of lower symmetry was looked for, except any that an order of spins or orbitals brings, so the crystal may be unstable against one.", "The crystal's relaxation moved far from the starting structure."]}, "run_times": {"relaxation_and_ground_state": ["The learned potential PET-MAD, first guess at the structure, which DFT may not use (10 atoms): 23 s on 4 vCPUs (AMD EPYC).", "r²SCAN single point, 21 runs: from 10 s (10 atoms, 200 k-points, light settings) to 2.0 min (20 atoms, 100 k-points, spin-polarised, light settings) on 4 vCPUs (AMD EPYC), summing to 11 min.", "r²SCAN single point, 20 runs (spin-polarised): from 14 s (20 atoms, 162 k-points, light settings) to 35 s (20 atoms, 338 k-points) on 16 vCPUs (AMD EPYC), summing to 7.0 min.", "r²SCAN relaxation, 3 runs (spin-polarised): from 11 s (10 atoms, 242 k-points, 5 steps) to 41 s (20 atoms, 338 k-points, 4 steps) on 16 vCPUs (AMD EPYC), summing to 74 s.", "r²SCAN relaxation, 3 runs (10 atoms, 98 k-points, spin-polarised): from 17 s (2 steps) to 49 s (10 steps) on 4 vCPUs (AMD EPYC), summing to 93 s.", "r²SCAN single point, 2 runs (20 atoms, 121 k-points, spin-polarised, light settings): 95 s to 1.9 min each on 16 vCPUs (AMD EPYC).", "r²SCAN single point with band energies (20 atoms, 338 k-points, bands at 115 k-points, spin-polarised): 49 s on 16 vCPUs (AMD EPYC).", "Together these used 4.2 vCPU-hours."]}}